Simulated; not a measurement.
{"formula": "SrFeGe", "space_group": "P4/nmm", "property": "altermagnetism and spin splitting", "method": {"name": "r²SCAN+rVV10", "program": "dft", "known_error": "Its classing of a given order agreed with a second analysis for all 137 antiferromagnets in our tests, so it is as sure as the calculated order and structure."}, "notes": ["These values belong to the calculated collinear order, which may well not be the real one, and another order would have others.", "In the calculated order, spins are opposed in half of the Fe–Fe pairs at 3.04 Å and in all at 4.30 Å. The real crystal's pattern can be another.", "The remaining notes are on the crystal's structure and ground state.", "r²SCAN puts the magnetic metals Cr, Fe and Co too low in energy beside many of their compounds, so one that has been made can seem unstable, most of all where that element is among its competing phases.", "r²SCAN+rVV10 can give a metal moments that are too large, or that the real one lacks, and can choose the wrong order."], "caution": "The crystal's structure or ground state is in some doubt; see the notes after the results.", "structure": {"origin_choice": 2, "cell": {"a": 4.3, "c": 7.256}, "sites": [["Sr", "2c", 0.25, 0.25, 0.3251], ["Fe", "2a", 0.75, 0.25, 0], ["Ge", "2c", 0.25, 0.25, 0.8119]], "relaxed_in": "r²SCAN+rVV10", "starting_structure": "a guess, made by putting other elements into a known structure and scaling its cell"}, "values": {"is_altermagnet": false, "largest_spin_moment_within_a_sphere_μB": 2.92}, "ground_state": {"method": "r²SCAN+rVV10", "program": "dft", "energy_above_hull_meV_per_atom": 168, "magnetic_order": "antiferromagnetic"}, "notes_on_the_results": {"notes": ["It isn't an altermagnet, since a translation takes one spin's atoms to the other's, which makes the two spins' bands the same at every k-point. None of the orders that were searched is one.", "The remaining notes are on the crystal's structure and ground state.", "The crystal's relaxation moved far from the starting structure.", "The crystal's strongest bonds, judged by their lengths, formed layers before its relaxation, and now form a three-dimensional network.", "In its magnetic order, a distortion strains the crystal by up to 1.3%, which is averaged out in the structure that is given."]}}